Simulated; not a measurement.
{"formula": "In2NpPuTe4", "space_group": "P2/m", "property": "a calculation that gave no result", "of": {"calculation": "relaxation and ground state"}, "method": {"name": "r²SCAN+rVV10", "program": "dft"}, "structure": {"left_out_as_possibly_compressed": true, "relaxed_in": null, "starting_structure": "a calculated one from the Alexandria database"}, "notes_on_the_results": {"notes": ["The electrons settled in another state when the bands were calculated."]}, "run_times": {"relaxation_and_ground_state": ["The learned potential PET-OMat, first guess at the structure, which DFT may not use (8 atoms): 8 s on 4 vCPUs (AMD EPYC).", "r²SCAN+rVV10 single point (8 atoms, 36 k-points, spin-polarised): 2.6 min on 4 vCPUs (Intel Xeon).", "r²SCAN+rVV10 single point, 12 runs (spin-polarised, light settings): from 70 s (8 atoms, 160 k-points) to 6.1 min (16 atoms, 80 k-points) on 16 vCPUs (Intel Xeon), summing to 37 min.", "r²SCAN+rVV10 relaxation, with its SCF unconverged, 4 runs (spin-polarised): from 2.1 min (8 atoms, 140 k-points) to 9.6 min (16 atoms, 168 k-points) on 16 vCPUs, summing to 21 min.", "r²SCAN+rVV10 relaxation, 3 runs (spin-polarised): from 9.0 min (8 atoms, 320 k-points, 6 steps) to 17 min (16 atoms, 40 k-points, 6 steps) on 16 vCPUs, summing to 39 min.", "r²SCAN+rVV10 relaxation, 2 runs (16 atoms, spin-polarised): 43 min (70 k-points, 7 steps) and 71 min (168 k-points, 5 steps) on 32 vCPUs (Intel Xeon).", "r²SCAN+rVV10 single point with band energies, 2 runs (16 atoms, 168 k-points, bands at 102 k-points, spin-polarised): 13 to 14 min each on 16 vCPUs (Intel Xeon).", "r²SCAN+rVV10 single point with band energies, 3 runs (16 atoms, 168 k-points, bands at 102 k-points, spin-polarised): 6.5 to 17 min each on 32 vCPUs (Intel Xeon), summing to 39 min.", "r²SCAN+rVV10 single point with band energies, with its SCF unconverged (16 atoms, 168 k-points, bands at 102 k-points, spin-polarised): 24 min on 16 vCPUs (Intel Xeon).", "Together these used 121 vCPU-hours."]}}